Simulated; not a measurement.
{"formula": "Ti4C3", "space_group": "R-3m", "property": "orbital make-up of the electronic states", "method": {"name": "r²SCAN, with Löwdin's projections of the states", "program": "our DFT code", "known_error": "In our tests on 61 crystals, our DFT code and VASP agreed within 0.05 eV on a centre and 1 point on a share nine times in ten, but another choice of orbitals often changes a share by 10 to 60% of itself, and typically moves a centre by 0.1 eV, or by 0.3 for an early metal's d and 0.7 for a metal's p."}, "notes": ["Our DFT code projects the states on free atoms' orbitals, made orthogonal by Löwdin's method, and our own script averages over energy, so counts and shares are approximate.", "A shell's centre is the mean energy of the middle 80% of its filled states, over all its element's atoms, and its marks are the means around their 10% and 90% points. Its count includes its share of the bonds, so a formally empty shell has one too.", "Energies are from the Fermi level, and states are counted down to −17 eV. A shell may have gaps between its marks, so its centre is a mean and needn't be a level. Weight in a distant band can pull a mark far out, and the centre too.", "Densities of states are of both spins, and are converged to about 5%, except beside narrow peaks and in dips. Those at the Fermi level are averaged over about 0.1 eV, so beside a steep edge they take in its tail.", "The rest of the states lies in shells that aren't named, such as most elements' outer s, or in no orbital, as between the atoms. Most metals' empty p shells aren't projected on, so their neighbours' counts and shares take in part of that weight."], "values": {"filled_shells": {"Ti 3d": {"electrons_per_atom": 2.8, "centre_eV": -2.57, "lower_mark_eV": null, "upper_mark_eV": -0.5}, "C 2p": {"electrons_per_atom": 3.4, "centre_eV": -3.25, "lower_mark_eV": -4.8, "upper_mark_eV": -1.9}}, "states_at_the_fermi_level_per_eV_per_atom": 0.38, "mean_states_per_eV_per_atom_in_ranges_from_the_fermi_level": {"−1.5 to 0 eV": 0.41, "−0.3 to 0 eV": 0.31, "0 to 0.3 eV": 0.58, "0 to 1.5 eV": 0.42}, "shares_at_the_fermi_level_percent": {"Ti 3d": 86, "C 2p": 6, "the rest": 8}, "states_at_the_fermi_level_per_eV_per_atom_of_its_element": {"Ti 3d": 0.57, "C 2p": 0.054}}, "structure": {"cell": {"a": 3.074, "c": 29.578}, "sites": [["Ti", "6c", 0, 0, 0.1223], ["Ti", "6c", 0, 0, 0.2927], ["C", "3a", 0, 0, 0], ["C", "6c", 0, 0, 0.4195]], "relaxed_in": "r²SCAN", "starting_structure": "a calculated one from the Open Quantum Materials Database"}, "ground_state": {"method": "r²SCAN", "program": "our DFT code", "energy_above_hull_meV_per_atom": 57, "magnetic_order": "none"}, "notes_on_the_results": {"notes": ["Part of Ti 3d lies far down, among the s bands, which pull its lower mark down to −7.2 eV, so that isn't given as a value.", "Within 1.5 eV of the Fermi level the density of states, per eV and atom and averaged over about 0.1 eV, is highest (0.65) at +0.15 eV. It stays above half of that from −0.08 to +0.38 eV. Within 1.5 eV of the Fermi level it is lowest (0.17) at −1.35 eV."]}, "run_times": {"this_property": ["Our DFT code, r²SCAN single point with density of states (7 atoms, 13×13×13 k-mesh, 25×25×25 k-mesh for the density of states): 24 s on 16 vCPUs (AMD EPYC)."]}}